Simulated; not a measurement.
{"material": "amorphous Al₅₇Bi₄₃ oxide", "family": "optical oxide films and glasses", "design": {"base": "Al", "second": "Bi", "second_percent": 43, "third": null, "third_percent": 0, "fourth": null, "fourth_percent": 0}, "nominal_atomic_percent": {"Al": 22.8, "Bi": 17.2, "O": 60.0}, "method": "One cell of this glass, which learned potentials quenched from the melt and DFT then relaxed. One cell's values scatter about the glass's. Springs kept the hot anions from pairing. So fast a quench leaves more disorder than a real glass has, and the composition may really crystallise or unmix. VASP then calculated the cells in r²SCAN+rVV10 at one k-point, without spin. A learned potential proposes how the ions follow a strain or a field, and directions in which it slides are pinned. That can leave one cell's modulus a fifth too high. The moduli are Voigt's averages, an upper bound. Neighbours are counted within 1.32 times the cation's usual distance to its three nearest anions, and their means are over the cations. The mean bond length averages each kind of bond's median. The formation energy is from the elements' crystals and molecules, with no correction. The electrons' responses are plain r²SCAN's. The spectrum is of independent electrons on a finer mesh, with the empty bands raised by HSE06's shift. Tauc's line is fitted where α is 30,000 to 200,000 per cm, and no gap is given where it ends well below the cells' lowest transitions. The index is at 633 nm, from ε∞ in a finite field, with that spectrum's dispersion.", "check_against_measurements": {"summary": "Against measurements on dense films and bulk glasses of oxides and oxynitrides, this method's mean error, and its root-mean-square error in a change, were: density 1% low and 5% (45 cases); Young's modulus 18% low and 21% (29 cases); index 1% high and 3% (34 cases); dielectric constant κ 3% low and 37% (76 cases); Tauc gap 13% low and 23% (31 cases, and 1 with no value). Over amorphous materials of all sorts, they were 1% high and 2% for 50 bond lengths, and 1% high and 13% for 53 coordination numbers. No formation energy or thermal conductivity was compared.", "properties": {"density": {"bar": "met", "least_change_taken_as_resolved": "12%"}, "Young's modulus": {"bar": "missed, with an error in a change of 21% (23% among films), against a bar of 11% and 64% for predicting no change", "least_change_taken_as_resolved": "26%"}, "refractive index": {"bar": "missed, with an error in a change of 4.1% among films, against a bar of 3.5% and 19% for predicting no change", "least_change_taken_as_resolved": "7%"}, "dielectric constant κ": {"bar": "missed, with an error in a change of 37% (45% among films), against a bar of 15% and 90% for predicting no change", "least_change_taken_as_resolved": "57%"}, "Tauc gap": {"bar": "missed, with an error in a change of 23%, against a bar of 9% and 39% for predicting no change", "least_change_taken_as_resolved": "26%"}, "mean bond length": {"bar": "missed, with an error in a change of 2.7% among films, against a bar of 2% and 22% for predicting no change", "least_change_taken_as_resolved": "4%"}, "mean coordination number": {"bar": "missed, with an error in a change of 13% (15% among films), against a bar of 10% and 69% for predicting no change", "least_change_taken_as_resolved": "17%"}}}, "atoms_in_the_cell": {"Al": 22, "Bi": 18, "O": 60}, "density_g_per_cm3": 6.108, "youngs_modulus_gpa": 70.335, "mean_coordination": 4.525, "mean_bond_length_angstrom": 2.024, "formation_energy_ev_per_atom": -2.35, "bulk_modulus_gpa": 47.7, "shear_modulus_gpa": 28.039, "hse06_gap_between_levels_at_gamma_ev": 3.782, "failures": ["It gave no response to a field. Its Born charges missed their sum rule by over 0.1 e an atom, as a stalled run's can, and it is left out."], "structure_from_the_learned_potential": {"cubic_cell_side_angstrom": 11.328, "positions_angstrom": {"Al": [[2.722, 7.917, 6.484], [7.812, 5.03, 1.523], [11.069, 5.884, 0.824], [5.637, 10.178, 2.907], [9.049, 9.632, 7.213], [5.986, 10.962, 11.23], [9.376, 8.096, 4.316], [3.366, 2.338, 8.018], [10.418, 4.849, 7.012], [10.796, 10.743, 9.493], [4.032, 4.961, 4.325], [3.887, 2.235, 2.716], [6.674, 6.688, 3.302], [5.429, 2.485, 5.533], [2.859, 5.04, 1.56], [1.555, 4.442, 6.081], [4.222, 7.708, 3.553], [10.901, 2.491, 9.165], [2.143, 2.415, 10.621], [2.309, 10.985, 3.39], [11.203, 7.782, 7.711], [1.003, 8.27, 10.717]], "Bi": [[5.251, 3.019, 10.913], [1.314, 7.056, 3.629], [4.066, 10.969, 6.207], [8.077, 0.394, 4.574], [2.639, 10.523, 0.38], [5.113, 5.228, 7.575], [10.546, 9.982, 1.692], [7.985, 6.82, 6.623], [0.581, 2.348, 1.805], [6.994, 1.328, 7.988], [8.567, 4.381, 9.807], [8.583, 1.213, 0.382], [9.645, 4.646, 3.929], [0.968, 1.152, 6.414], [5.143, 7.183, 0.304], [8.203, 8.177, 10.132], [4.949, 9.132, 8.898], [1.677, 5.369, 9.443]], "O": [[2.296, 3.572, 0.6], [3.63, 6.641, 7.29], [9.672, 2.569, 10.469], [4.432, 10.513, 10.5], [4.162, 5.355, 0.324], [6.707, 9.506, 10.513], [5.628, 10.763, 7.838], [6.962, 3.443, 8.766], [6.378, 10.598, 4.451], [6.634, 6.72, 9.994], [2.305, 2.906, 6.498], [9.337, 10.963, 10.478], [8.646, 11.136, 6.508], [3.864, 10.373, 2.842], [2.681, 8.452, 11.212], [2.262, 1.369, 2.765], [8.939, 5.045, 5.901], [1.966, 11.107, 5.088], [9.612, 9.604, 3.545], [9.961, 3.566, 8.129], [9.889, 6.483, 7.782], [7.826, 8.732, 8.126], [10.34, 0.807, 1.998], [4.669, 1.85, 1.218], [2.391, 5.432, 4.879], [7.545, 5.003, 3.283], [4.963, 1.932, 7.182], [11.256, 4.102, 5.527], [7.43, 3.757, 0.402], [7.104, 1.976, 5.72], [6.467, 10.871, 1.554], [4.902, 4.163, 5.635], [4.638, 1.772, 4.202], [5.156, 6.298, 4.156], [3.32, 9.336, 7.373], [11.226, 5.12, 10.589], [3.649, 4.022, 2.88], [6.578, 1.128, 10.466], [9.472, 8.365, 6.06], [11.12, 0.858, 8.562], [1.195, 10.0, 2.43], [0.849, 5.213, 7.507], [3.188, 8.261, 4.804], [1.069, 5.443, 2.0], [2.644, 0.678, 7.575], [7.753, 7.457, 4.441], [9.515, 5.343, 1.414], [0.986, 7.799, 6.368], [11.298, 7.628, 0.654], [10.485, 9.456, 8.24], [0.831, 7.49, 9.176], [3.579, 1.878, 9.801], [5.663, 8.376, 2.844], [1.235, 3.072, 9.264], [10.336, 6.673, 3.885], [0.658, 10.005, 10.56], [3.223, 6.745, 2.448], [3.733, 4.063, 8.473], [1.039, 1.297, 0.069], [6.809, 6.499, 1.489]]}}, "structure_relaxed_by_dft": {"cubic_cell_side_angstrom": 11.306, "positions_angstrom": {"Al": [[2.7, 7.917, 6.474], [7.793, 5.008, 1.523], [11.047, 5.846, 0.827], [5.639, 10.168, 2.892], [9.021, 9.631, 7.212], [5.985, 10.934, 11.195], [9.366, 8.101, 4.318], [3.362, 2.334, 7.998], [10.378, 4.826, 6.997], [10.755, 10.709, 9.519], [4.023, 4.953, 4.327], [3.894, 2.234, 2.711], [6.664, 6.68, 3.272], [5.448, 2.515, 5.523], [2.865, 5.023, 1.547], [1.541, 4.429, 6.059], [4.208, 7.698, 3.518], [10.863, 2.47, 9.167], [2.142, 2.389, 10.59], [2.303, 10.972, 3.386], [11.161, 7.761, 7.71], [1.015, 8.232, 10.704]], "Bi": [[5.24, 3.035, 10.872], [1.306, 7.051, 3.59], [4.065, 10.99, 6.185], [8.093, 0.396, 4.538], [2.642, 10.492, 0.386], [5.113, 5.244, 7.61], [10.513, 9.984, 1.674], [7.946, 6.816, 6.601], [0.587, 2.363, 1.799], [7.013, 1.357, 7.947], [8.577, 4.396, 9.797], [8.507, 1.256, 0.435], [9.613, 4.626, 3.921], [0.933, 1.146, 6.418], [5.134, 7.176, 0.289], [8.196, 8.131, 10.095], [4.981, 9.113, 8.843], [1.676, 5.341, 9.417]], "O": [[2.289, 3.568, 0.574], [3.573, 6.634, 7.317], [9.653, 2.569, 10.477], [4.436, 10.504, 10.449], [4.182, 5.307, 0.314], [6.679, 9.433, 10.547], [5.657, 10.77, 7.789], [6.942, 3.487, 8.728], [6.381, 10.558, 4.445], [6.606, 6.675, 9.917], [2.296, 2.9, 6.481], [9.324, 10.927, 10.549], [8.672, 11.143, 6.491], [3.867, 10.373, 2.833], [2.706, 8.398, 11.172], [2.269, 1.382, 2.771], [8.897, 5.021, 5.903], [1.945, 11.09, 5.08], [9.588, 9.63, 3.569], [9.932, 3.543, 8.122], [9.842, 6.462, 7.783], [7.763, 8.747, 8.104], [10.332, 0.818, 2.045], [4.667, 1.849, 1.21], [2.375, 5.422, 4.859], [7.492, 4.972, 3.274], [4.958, 1.938, 7.157], [11.218, 4.066, 5.508], [7.423, 3.718, 0.415], [7.119, 1.995, 5.71], [6.484, 10.88, 1.549], [4.904, 4.184, 5.646], [4.663, 1.792, 4.192], [5.142, 6.289, 4.115], [3.337, 9.329, 7.344], [11.173, 5.081, 10.563], [3.646, 4.02, 2.875], [6.613, 1.116, 10.442], [9.446, 8.361, 6.064], [11.065, 0.836, 8.566], [1.212, 9.978, 2.406], [0.827, 5.2, 7.481], [3.175, 8.228, 4.783], [1.069, 5.403, 1.995], [2.63, 0.68, 7.578], [7.745, 7.446, 4.409], [9.505, 5.296, 1.434], [0.96, 7.818, 6.363], [11.287, 7.588, 0.666], [10.426, 9.415, 8.277], [0.815, 7.457, 9.166], [3.584, 1.871, 9.778], [5.651, 8.365, 2.798], [1.225, 3.044, 9.236], [10.318, 6.665, 3.894], [0.658, 9.964, 10.565], [3.219, 6.738, 2.399], [3.709, 4.055, 8.475], [1.05, 1.263, 0.069], [6.848, 6.51, 1.46]]}}, "run_times": ["melt and quench on the learned potential PET-MAD-S 1.6, 6 runs (100 atoms): 4,340 to 6,805 s each on 4 vCPUs (AMD EPYC, Intel Xeon).", "r²SCAN+rVV10 relaxation in VASP, 6 runs (100 atoms): 264 to 499 s each on 16 vCPUs (AMD EPYC, Intel Xeon).", "r²SCAN response to a field in VASP, 3 runs (100 atoms): 899 to 1,320 s each on 16 vCPUs (AMD EPYC, Intel Xeon).", "r²SCAN response to a field in VASP (again, by damped steps, as the Born charges had missed their sum rule), 2 runs (100 atoms): 1,389 to 1,968 s each on 16 vCPUs (AMD EPYC, Intel Xeon).", "r²SCAN+rVV10 force constants in VASP (100 atoms): 558 s on 16 vCPUs (AMD EPYC).", "r²SCAN+rVV10 elastic constants in VASP, 6 runs (100 atoms): 569 to 1,208 s each on 16 vCPUs (AMD EPYC, Intel Xeon).", "HSE06 levels in VASP, 4 runs (100 atoms): 149 to 296 s each on 16 vCPUs (AMD EPYC).", "r²SCAN optical spectrum in VASP, 4 runs (100 atoms): 370 to 636 s each on 16 vCPUs (AMD EPYC, Intel Xeon).", "r²SCAN response to a field in VASP (again, by damped steps, as the Born charges had missed their sum rule), with no result: 3,013 s on 16 vCPUs (AMD EPYC).", "r²SCAN response to a field in VASP, with no result: 3,065 s on 16 vCPUs (AMD EPYC)."]}